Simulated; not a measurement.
{"step": "Al(CH3CH(CH2)CH3)2F* → Al(CH3CH(CH2)CH3)F* + CH3CH(CH2)CH3*", "abbreviations": {"CH3CH(CH2)CH3": "isobutyl, C4H9"}, "face": "CoAl(110)", "about": "Part of a network of reactions for the thermal atomic layer deposition of CoAl on itself. The slab was cut from the crystal at rev-vdW-DF2's lattice (a = 2.839 Å), and is 6.2 Å thick, with its lowest 50% of atoms held and Al and Co outermost. It's the face that NiAl and RhAl have lowest in rev-vdW-DF2, and its surface energy is 5% above that of CoAl's own lowest, (210), at the middle of the film's range of chemical potentials. In rev-vdW-DF2's tests of this slab with Cl, CO and an adatom, a finer k-mesh than the energies' moved an energy of adsorption by up to 0.02 eV (0.8%), a wider cell (where the site was the same) by 0.006 eV (0.3%), and more held layers by 0.04 eV (1.9%), where the percentages are of those energies' mean size. The clean slab has no moment in rev-vdW-DF2, but r²SCAN+rVV10 has a magnetic state that is 41 meV an atom lower, which isn't used.", "method": "Plane-wave PAW DFT in our DFT code. rev-vdW-DF2 made the structures and vibrations, from starts that learned potentials proposed, and r²SCAN+rVV10, optB88-vdW and RPBE are single points on those structures. optB88-vdW is close kin to rev-vdW-DF2, so their agreement shows little, and RPBE has no dispersion, so it binds large fragments too weakly. A star marks what is adsorbed. Each fragment is alone in its cell on a clean face, where a film that grows is crowded and rough. Energies are electronic, with no zero-point energy unless they say so. The slab is Al56Co56, with its lowest 56 atoms held, in a cell of 1.60 nm² by 25 Å, with a dipole correction. Its k-mesh is 2×2 shifted for structures and 2×2 shifted for energies, which are extrapolated from a Gaussian smearing of 0.2 eV. Each energy had a search for lower electronic states. rev-vdW-DF2's also tested for a magnet, and the other methods have spin only where it found one. Wavenumbers are with the slab held still, so by the reduced mass the stretch of a bond to one of its atoms is too low, by up to about half where that atom is much the lighter. Reactants and products are each at their lowest found, and apart, from runs that aren't among those timed here. Free molecules and solids were relaxed in rev-vdW-DF2 too, in cells and meshes of their own, and each method has one cutoff for them and the slab. Atoms count as bonded within 1.22 times the sum of their covalent radii plus 0.1 Å, and hollows of different stacking aren't told apart.", "search": "The learned potential PET-MAD began 18 scans and 40 guesses with the bonds half made, and refined the lowest, which it also tried at 24 other places. Another learned potential climbed from 32 copies of the lowest tops. DFT tried 4 of the lowest paths, and a lower one may exist. Moves between sites and conformers are taken to be faster than the step. One calculator jumped between all these structures, which is the likely cause of any warning on its trajectory's energy.", "known_errors": ["Against 15 barriers of small molecules on Ru, Rh, Ir and NiAl, derived from measurements (three are those of functionals that match molecular beams, one of them RPBE), the mean absolute error was 0.41 eV (46% of the mean size) in rev-vdW-DF2, 0.50 (55%) in r²SCAN+rVV10, 0.35 (39%) in optB88-vdW and 0.16 (18%) in RPBE. On average rev-vdW-DF2 put the 7 from the gas 0.56 eV (77%) too low, the 5 splittings on the surface 0.29 eV (31%) too low and the 3 recombinations 0.28 eV (22%) too high. In rev-vdW-DF2, 29 differences between them of over 0.2 eV (0.87 on average) were 58% off, and 86% had the right sign. So rev-vdW-DF2 missed our pass mark (0.2 eV and 25%, with differences under 50% off and 85% right in sign). RPBE met it. Trends between faces are barely tested. No measured case had a halogen, a precursor or a large ligand, or was on Mo or a silicide.", "In all 26 whole reactions that were checked against tabulated enthalpies (of metal halides, carbonyls and RuO₄), all four methods put the way from the gaseous precursor to the film too far uphill, by a mean 1.6 to 1.9 eV a molecule (47% to 57% of the mean size). Their spread doesn't show this error, and how it's shared among the steps is unknown.", "A random 162 steps were searched again on PET-MAD alone, about three times as hard and from another seed. In rev-vdW-DF2 its top was over 0.1 eV lower (about 14% of a typical barrier) in 24, and that much higher in 11. Only 10 of the lower ones were converged saddles that lead to the products, and those were at most 0.5 eV lower.", "As a test of the program alone, VASP made r²SCAN+rVV10 single points on the same structures for 1099 steps of smaller fragments without spin. Its barriers differed from our DFT code's by a mean 0.004 eV (0.6% of their mean size), and by at most 0.03."], "outcome": "In DFT a rough band between a minimum of the reactants and one of the products showed no saddle above both, so the top is the highest minimum on it.", "top_above_the_reactants_eV": {"rev-vdW-DF2": -0.02, "r²SCAN+rVV10": -0.1, "optB88-vdW": 0.1, "RPBE": -0.09, "range": "0.20 eV, of values near zero (0.20 eV without RPBE)"}, "top_above_the_free_molecule_eV": {"rev-vdW-DF2": -2.02, "r²SCAN+rVV10": -2.34, "optB88-vdW": -2.0, "RPBE": -0.23, "range": "2.11 eV, 128% of their mean size (0.34 eV without RPBE)", "signs": "agree"}, "reaction_energy_eV": {"rev-vdW-DF2": -0.36, "r²SCAN+rVV10": -0.41, "optB88-vdW": -0.19, "RPBE": -0.63, "range": "0.44 eV, 111% of their mean size (0.22 eV without RPBE)", "signs": "agree"}, "rates": {"about": "By transition-state theory, at kT/h over the highest in free energy of the top and the two sides, with no tunnelling, diffusion or count of equivalent paths. Where two fragments meet, a constant is per site, and is to be multiplied by both coverages. The adsorbate's atoms vibrate harmonically on a rigid slab, with imaginary modes and those under 50 cm⁻¹ raised to that, which understates the entropy of what is loosely bound.", "°C": [200, 300, 400], "forward": {"rev-vdW-DF2_zero_point_change_to_the_top_eV": 0.05, "rev-vdW-DF2_prefactor_over_the_top_at_300_°C_per_s": "5.5e+13", "log10_rate_constant_per_s": {"rev-vdW-DF2": [13.0, 13.1, 13.1], "r²SCAN+rVV10": [13.0, 13.1, 13.1], "optB88-vdW": [12.1, 12.5, 12.7], "RPBE": [13.0, 13.1, 13.1], "range": [0.9, 0.6, 0.4], "range_without_RPBE": [0.9, 0.6, 0.4]}}, "backward": {"rev-vdW-DF2_zero_point_change_to_the_top_eV": 0.03, "rev-vdW-DF2_prefactor_over_the_top_at_300_°C_per_s": "2.6e+12", "log10_rate_constant_per_s": {"rev-vdW-DF2": [8.0, 8.7, 9.2], "r²SCAN+rVV10": [7.5, 8.3, 8.8], "optB88-vdW": [9.0, 9.6, 10.1], "RPBE": [5.1, 6.3, 7.1], "range": [3.9, 3.3, 3.0], "range_without_RPBE": [1.5, 1.3, 1.3]}}, "from_the_gas": {"about": "Of an ideal gas that is trapped at every collision, and then either leaves or takes this step, on 15 sites a nm².", "collisions_per_site_and_s_at_10_Pa": [6400.0, 5800.0, 5300.0], "log10_chance_per_collision": {"rev-vdW-DF2": [0.0, 0.0, 0.0], "r²SCAN+rVV10": [0.0, 0.0, 0.0], "optB88-vdW": [0.0, 0.0, 0.0], "RPBE": [-4.9, -5.1, -5.2], "range": [4.9, 5.1, 5.2], "range_without_RPBE": [0.0, 0.0, 0.0]}}}, "in_rev-vdW-DF2": {"apart": {"Al(CH3CH(CH2)CH3)2F*": "Al to 1 Al and 1 Co; F to 1 Al", "Al(CH3CH(CH2)CH3)F*": "Al to 2 Al and 2 Co; F to 1 Al", "CH3CH(CH2)CH3*": "C to 1 Al and 2 Co"}, "along_the_path": {"before": {"eV_against_the_top_on_the_structures_mesh": 0.0, "parting_Al1–C15_Å": 2.75, "bonded": "Al to 2 Al and 2 Co; C to 1 Co; H to 1 Co; F to 1 Al"}, "top": {"eV_against_the_top_on_the_structures_mesh": 0.0, "parting_Al1–C15_Å": 2.75, "bonded": "Al to 2 Al and 2 Co; C to 1 Co; H to 1 Co; F to 1 Al"}, "after": {"eV_against_the_top_on_the_structures_mesh": -0.2, "parting_Al1–C15_Å": 3.82, "bonded": "Al to 2 Al and 1 Co; C to 1 Al and 2 Co; H to 1 Co (×2); C to 1 Co; F to 1 Al"}}, "at_the_top": {"bonds_to_the_slab_Å": {"Al1–Co(s)": [2.32, 2.69], "Al1–Al(s)": [2.71, 2.91], "C15–Co(s)": [2.12], "H19–Co(s)": [1.73], "F28–Al(s)": [1.98]}, "own_bonds_Å": {"Al1–C2": 1.97, "C2–C5": 1.54, "C5–C7": 1.53, "C5–C11": 1.53, "C15–C18": 1.54, "C18–H19": 1.16, "C18–C20": 1.53, "C18–C24": 1.53, "Al1–F28": 1.82}, "bader_charge_e": -0.09, "bader_charges_e": {"Al1": 1.98, "C2": -0.67, "C5": 0.08, "C7": 0.02, "C11": 0.03, "C15": -0.3, "C18": 0.05, "C20": 0.02, "C24": 0.02, "F28": -0.95}, "work_function_eV": {"clean": 5.01, "with_it": 4.57}, "d_band_centre_of_the_bonded_atoms_when_clean_eV": -0.72, "largest_move_of_a_slab_atom_Å": 0.26, "wavenumbers_cm-1": "40 45 54 62 73 88 92 97 123 142 171 192 205 209 233 242 245 258 278 314 355 365 376 404 422 516 529 579 614 654 801 809 836 896 920 932 938 939 994 1032 1045 1048 1097 1138 1156 1158 1179 1202 1248 1300 1304 1345 1346 1364 1366 1381 1384 1398 1412 1422 1425 1434 1439 1446 1447 1451 2280 2772 2820 2851 2886 2909 2914 2924 2925 2935 2965 2970 2987 2988 2993 3000 3000 3004", "structure_Å": "Al1 0.00 0.00 1.90; C2 -0.10 0.91 3.64; H3 -0.55 0.28 4.42; H4 0.97 0.99 3.91; C5 -0.73 2.31 3.66; H6 -0.43 2.86 2.74; C7 -2.26 2.23 3.66; H8 -2.64 1.68 2.78; H9 -2.62 1.70 4.56; H10 -2.72 3.23 3.64; C11 -0.24 3.14 4.85; H12 -0.69 4.15 4.85; H13 -0.51 2.66 5.81; H14 0.85 3.26 4.83; C15 -2.02 -1.87 1.95; H16 -1.70 -1.13 2.73; H17 -1.34 -2.72 2.17; C18 -3.43 -2.29 2.42; H19 -4.14 -2.65 1.58; C20 -3.37 -3.51 3.35; H21 -4.38 -3.83 3.66; H22 -2.87 -4.36 2.85; H23 -2.79 -3.26 4.25; C24 -4.19 -1.15 3.10; H25 -5.24 -1.43 3.31; H26 -3.70 -0.91 4.06; H27 -4.21 -0.23 2.50; F28 0.82 -1.61 2.08; Al(s) -1.58 1.47 -0.06; Al(s) 0.82 -1.88 0.12; Co(s) 0.74 0.65 -0.21; Co(s) -1.66 -1.03 0.05; Co(s) -3.89 -2.62 -0.13"}}, "notes": ["Whatever has over nine atoms other than H is in a wider cell than the rest. Each energy is taken against its own cell's clean slab.", "Another path has a saddle in rev-vdW-DF2, at +0.14 eV from this top.", "No barrier was sought between the gas and its adsorbed state.", "In r²SCAN+rVV10, RPBE the top lies below the reactants or the products, so the barrier is only the rise to the higher of those."], "run_times": ["a search for a fragment's poses with the learned potential PET-MAD (140 atoms): 949 s on 16 vCPUs (AMD EPYC).", "a search for a step's saddles with the learned potential PET-MAD (140 atoms): 1,512 s on 16 vCPUs (AMD EPYC).", "rev-vdW-DF2 search for a saddle and its ends in our DFT code, with the learned potential PET-MAD choosing the steps, 2 runs (140 atoms): 640 to 1,882 s each on 16 vCPUs (AMD EPYC).", "rev-vdW-DF2 relaxation of a slab in our DFT code (112 atoms): 90 s on 16 vCPUs (AMD EPYC).", "rev-vdW-DF2 single point on a slab in our DFT code, with a search for lower electronic states, 3 runs (112 to 140 atoms): 39 to 4,219 s each on 16 vCPUs (AMD EPYC, Intel Xeon).", "r²SCAN+rVV10 single point on a slab in our DFT code, with a search for lower electronic states, 2 runs (112 to 140 atoms): 229 to 271 s each on 16 vCPUs (AMD EPYC, Intel Xeon).", "optB88-vdW single point on a slab in our DFT code, with a search for lower electronic states, 2 runs (112 to 140 atoms): 59 to 295 s each on 16 vCPUs (AMD EPYC, Intel Xeon).", "RPBE single point on a slab in our DFT code, with a search for lower electronic states, 2 runs (112 to 140 atoms): 37 to 52 s each on 16 vCPUs (AMD EPYC, Intel Xeon).", "searches for saddles and their ends with a learned potential, and not DFT (140 atoms): 25 s on one shared H100.", "rev-vdW-DF2 force constants of an adsorbate by finite differences in our DFT code, 5 runs (140 atoms): 997 to 2,656 s each on 16 vCPUs (AMD EPYC, Intel Xeon)."]}